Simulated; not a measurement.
{"formula": "GdBi3O4Cl4", "space_group": "Pmm2", "property": "magnetic ground state among collinear orders", "method": {"name": "r²SCAN+rVV10", "program": "dft", "known_error": "On compounds whose moments are Gd's in our tests, it told rightly whether a magnet has a net moment or is an antiferromagnet in 74 of 88, and gave a net moment to 14 of the 68 antiferromagnets. Its competing phases and elements may have used any of our builds. Put on one zero, their energies agreed within 0.13 meV per atom in nine of ten, but about one magnetic run in fifty ended in another state."}, "notes": ["The moments are spins alone, and a site's is that within a sphere whose radius is about 0.4 of its atom's shortest bond.", "The values with spin–orbit coupling rest on a further run, with no atom moved and the spins started along c. All the others leave it out.", "Without spin–orbit coupling, a wide gap in r²SCAN+rVV10 of an oxide of Bi is typically within about 10% of the measured edge of absorption.", "With spin–orbit coupling a gap in r²SCAN+rVV10 is usually too narrow, so it needn't be nearer the real one than the gap without."], "caution": "Some of these results are doubtful; see the notes after them.", "structure": {"cell": {"a": 3.874, "b": 7.789, "c": 7.279}, "sites": [["Gd", "1a", 0, 0, 0], ["Bi", "1b", 0, 0.5, 0.0117], ["Bi", "2h", 0.5, 0.2466, 0.3459], ["O", "1c", 0.5, 0, 0.1792], ["O", "1d", 0.5, 0.5, 0.175], ["O", "2g", 0, 0.2533, 0.1755], ["Cl", "1a", 0, 0, 0.5387], ["Cl", "1b", 0, 0.5, 0.5359], ["Cl", "2h", 0.5, 0.2296, 0.8302]], "relaxed_in": "r²SCAN+rVV10", "starting_structure": "a calculated one, made by putting other elements into a structure from the Materials Project or the Crystallography Open Database and relaxing it with the learned potential PET-OMat"}, "values": {"magnetic_order": "antiferromagnetic", "kind_of_order_is_decided_in_this_method": true, "net_moment_μB_per_formula_unit": 0.0, "site_moments_μB": {"Gd": [6.88, -6.88]}, "with_spin_orbit": {"sizes_of_spin_moments_μB": {"Gd": 6.85}}, "without_it_on_the_same_k_points": {"sizes_of_spin_moments_μB": {"Gd": 6.88}}, "list_of_orders": [{"order": "the ground state's order (spins opposed in all of the Gd–Gd pairs at 3.87 Å, none at 7.28 Å and none at 7.79 Å)", "energy_meV_per_magnetic_atom": -0.6}, {"order": "spins opposed in all of the Gd–Gd pairs at 3.87 Å, none at 7.28 Å and all at 7.79 Å", "energy_meV_per_magnetic_atom": -0.6}, {"order": "spins opposed in all of the Gd–Gd pairs at 3.87 Å, all at 7.28 Å and none at 7.79 Å", "energy_meV_per_magnetic_atom": -0.6}, {"order": "spins opposed in all of the Gd–Gd pairs at 3.87 Å, all at 7.28 Å and all at 7.79 Å", "energy_meV_per_magnetic_atom": -0.6}, {"order": "parallel spins", "energy_meV_per_magnetic_atom": 0}]}, "ground_state": {"method": "r²SCAN+rVV10", "program": "dft", "energy_above_hull_meV_per_atom": 0}, "notes_on_the_results": {"notes": ["By their coarse meshes of k-points, the list's energies can be several meV off.", "The lowest orders that were compared lie within 1 meV per magnetic atom of each other, so in this method the crystal would order only below about 10 K, if at all, unless other pairs of spins couple more strongly.", "The crystal's strongest bonds, judged by their lengths, formed layers before its relaxation, and now form a three-dimensional network.", "Spins are opposed in all of the Gd–Gd pairs at 3.87 Å. The spins form alternating (100) layers, 3.9 Å apart.", "This is the lowest state found from 12 collinear starts. The list's distances and energies, per Gd, are from rougher runs with fewer k-points, on the structure relaxed from parallel spins. With the full k-points, and relaxed only where that promised a gain, this state lies 0.6 meV per Gd below parallel spins. Relaxing this order promised next to no gain, so its structure is the one to which the parallel start relaxed. The list leaves out further states, from 0.0 up."]}}